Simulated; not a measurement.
{"formula": "MgTiO3", "space_group": "R-3", "property": "point defect", "of": {"defect": "interstitial H"}, "method": {"name": "DD-RSH-CAM supercell at one k-point, with the atoms held where r²SCAN left them after a search in PBEsol, and corrected for its size", "program": "Our DFT code for the hybrid's energies, with VASP 6.6.1 for the search and the defect's orbitals, our DFT code for the band gap and the permittivities, and pydefect 0.10.1 for the correction", "known_error": "This sort of defect wasn't checked systematically, but donors' levels deeper than 0.1 eV were 0.4 eV from measured ones on average, and anion vacancies' 0.2 eV. Those checks against measurement, and any on this hybrid's levels in the notes, took its energies from VASP, and weren't repeated with our DFT code's, which are used here."}, "notes": ["Charges from +1 to −1 were calculated, in a supercell of 80 atoms whose images lie 10.1 Å apart. There, at one mean-value k-point, away from Γ, VASP relaxed ten defect structures with PBEsol, and then, with r²SCAN, the best at each charge that the defect held. A relaxation stops, often at its first step in the second functional, once it is predicted to gain under 4 meV more in the first or 8 meV in the second, and that gain is counted. One that runs out of steps may have up to 50 meV left. The size correction (after Kumagai and Oba) uses a static permittivity of 12 to 21 by axis.", "Only its likeliest places were calculated, so a lower one may have been missed. Only the nearest neighbours are listed, so longer bonds may be left out.", "The remaining notes are on the crystal's structure and ground state.", "In a wide-gap oxide of Ti, V, Nb, Ta, Mo or W, the gap in r²SCAN is typically 0 to 15% below the measured edge of absorption, by our tests."], "caution": "Some of these results are doubtful; see the notes after them.", "structure": {"cell": {"a": 5.054, "c": 13.879}, "sites": [["Mg", "6c", 0, 0, 0.1454], ["Ti", "6c", 0, 0, 0.356], ["O", "18f", 0.0177, 0.3717, 0.92]], "relaxed_in": "r²SCAN", "starting_structure": "a measured one from the Crystallography Open Database"}, "values": {"host_band_gap_eV": 6.77, "stable_charges": [1, 0, -1], "transition_levels": [{"charges": "+1/0", "above_valence_band_eV": 5.09, "below_conduction_band_eV": 1.68}, {"charges": "0/-1", "above_valence_band_eV": 5.73, "below_conduction_band_eV": 1.04}]}, "ground_state": {"method": "r²SCAN", "program": "our DFT code", "energy_above_hull_meV_per_atom": 0, "magnetic_order": "none"}, "notes_on_the_results": {"notes": ["VASP then ran DD-RSH-CAM on four of the defect's structures and on the perfect cell, with the atoms held. Those are the states that were stable in r²SCAN or might become so, and the hybrid hasn't tested any other charge. The valence-band top is the perfect cell's highest level, moved by r²SCAN's step from its k-point to the true top, and the gap of 6.8 eV is DD-RSH-CAM's by our DFT code. DD-RSH-CAM's share of exact exchange falls from 100% at short range to 23% at long range, which is the inverse of the crystal's electronic permittivity, and is half way between at 0.3 Å. Where a band edge is made of d levels whose shell isn't full, DD-RSH-CAM's gap can be far too wide: by 1 to 3 eV in the monoxides from MnO to NiO (Liu et al., 2020, J. Phys.: Condens. Matter 32, 015502). In our tests it is 0.7 eV too wide in TiO₂, whose shell is empty, and in LiCoO₂, whose cobalt has no moment, it is 6.5 eV where HSE06 gives 4.2. Our DFT code then ran each of VASP's DD-RSH-CAM supercells again, with its own PAW files, starting from VASP's spins, and sought no other spin. The hybrid's energies and forces, the potentials for its size corrections and the perfect cell's levels are all our DFT code's. VASP's runs give only the shapes and heights of the defect's orbitals, which decide whether a state counts, and the atoms' shares of the spin.", "As the Fermi level rises through the gap, the defect's charge goes from +1 to 0, then −1. (+1/0) lies 5.09 eV above the valence-band top and 1.68 eV below the conduction-band bottom. (0/−1) lies 5.73 eV above the valence-band top and 1.04 eV below the conduction-band bottom.", "Counting from the valence-band top, the study from r²SCAN's energies, in HSE06's gap of 5.3 eV, has (+1/0) at 4.14 eV; (0/−1) unsettled at 4.37 eV. That puts (+1/0) 1.17 eV below HSE06's conduction-band bottom. That study's energy at a charge of 0 isn't plain r²SCAN's, whose self-interaction tends to spread a carrier. The trapped electron's energy is taken from its orbital, as calculated in the same structure without that carrier.", "At a charge of +1, it has 1 O at 1.00 Å. At a charge of 0, with one unpaired electron and 84% of the atoms' spin on one Ti, it has 1 O at 0.99 Å. At a charge of −1, it has 2 Ti at 1.81 Å and 6 O at 2.18 Å.", "At a charge of 0, DD-RSH-CAM leaves a force of 1.3 eV/Å, net of any in the perfect cell, on an atom, so that state might gain up to some tenths of an eV by relaxing. With self-interaction taken out, the study in r²SCAN traps an electron 1.17 eV from the conduction-band bottom, at a charge of 0. Methods can differ by half an eV or more on such a carrier, even on one structure."]}, "run_times": {"this_property": ["Our DFT code, r²SCAN DFPT permittivity and Born charges with their ground state (10 atoms, 98 k-points, 98-point k-mesh for the density and further k-points of its own for the field's response): 3 s on 16 vCPUs (AMD EPYC).", "Our DFT code, RPA@r²SCAN dielectric matrix at one q-point with its ground state (10 atoms, 9 k-points, 918 empty bands, 150 eV screening cutoff): 6 s on 16 vCPUs (AMD EPYC).", "Our DFT code, DD-RSH-CAM single point (10 atoms, 4×4×4 k-mesh): 8 s on 16 vCPUs (AMD EPYC).", "Our DFT code, DD-RSH-CAM's screened stand-in single point with band energies (10 atoms, 4×4×4 k-mesh, bands at 4 k-points): 24 s on 16 vCPUs (Intel Xeon).", "Our DFT code, r²SCAN single point (10 atoms, 98 k-points): 4 s on 4 vCPUs (AMD EPYC).", "Our DFT code, HSE06 single point with band energies (10 atoms, 4×4×4 k-mesh, bands at 4 k-points): 26 s on 16 vCPUs (AMD EPYC).", "Our DFT code, r²SCAN single point with band energies (10 atoms, 6×6×6 k-mesh, bands at 4 k-points): 7 s on 4 vCPUs (AMD EPYC).", "Our DFT code, r²SCAN DFPT Γ-point phonons, permittivity and Born charges with their ground state (10 atoms, 98 k-points, 98-point k-mesh for the density and further k-points of its own for the field's response): 7 s on 16 vCPUs (AMD EPYC).", "pydefect, finite-size charge corrections, 20 runs: 1 to 4 s each on 4 vCPUs, summing to 49 s.", "Our DFT code, DD-RSH-CAM single point of a supercell, 5 runs (1 k-point): from 6.3 min (81 atoms) to 23 min (81 atoms, spin-polarised) on 4 vCPUs (Intel Xeon), summing to 68 min.", "Its runs, timed or not, include those on the perfect crystal, and the semilocal search for the defect's structures."]}}